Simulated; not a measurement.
{"formula": "La2Ag5Zn12", "space_group": "R-3m", "property": "plasma frequency and Fermi velocity", "method": {"name": "r²SCAN", "program": "The DFT code and BoltzTraP2 26.3.1", "known_error": "In our tests on 28 metals, its plasma frequencies missed the measured ones by 13% in the median and were mostly too high, most of all in the magnets Fe and FeSn, at 1.7 and 2.6 times the measured."}, "notes": ["BoltzTraP2 interpolated the bands from 1353 irreducible k-points. The sums over the Fermi surface are at 300 K, without spin–orbit coupling. The plasma frequency is Drude's, unscreened. All electrons are taken to have one mean free path λ, which isn't calculated. Correlations that make electrons heavier are left out."], "structure": {"cell": {"a": 9.233, "c": 13.471}, "sites": [["La", "6c", 0, 0, 0.3417], ["Ag", "6c", 0, 0, 0.1022], ["Ag", "9d", 0.5, 0, 0.5], ["Zn", "18f", 0.2937, 0, 0], ["Zn", "18h", 0.1615, 0.8385, 0.4903]], "relaxed_in": "r²SCAN", "starting_structure": "a calculated one from the Alexandria database"}, "values": {"plasma_frequency_eV": 4.15, "rms_fermi_velocity_1e5_m_per_s": 5.63, "resistivity_times_mean_free_path_1e-16_ohm_m2": 17.0, "lowest_plasma_frequency_eV": 4.02, "highest_plasma_frequency_eV": 4.41, "resistivity_times_mean_free_path_along_best_axis_1e-16_ohm_m2": 15.0, "resistivity_times_mean_free_path_along_worst_axis_1e-16_ohm_m2": 18.2}, "ground_state": {"method": "r²SCAN", "program": "dft", "energy_above_hull_meV_per_atom": 25, "magnetic_order": "none"}, "notes_on_the_results": {"notes": ["The plasma frequency is 4.02 eV in the ab plane and 4.41 along c, with a root mean square of 4.15. On their own k-mesh, these sums have 0.36 states per eV and atom at the Fermi level.", "The resistivity times λ is 18.2 × 10⁻¹⁶ Ω m² in the ab plane and 15.0 along c, with a harmonic mean of 17.0."]}, "run_times": {"this_property": ["r²SCAN single point with band energies, 9 runs (19 atoms, 175 k-points): from 15 s (bands at 35 k-points) to 3.4 min (bands at 1,353 k-points) on 16 vCPUs, summing to 9.1 min.", "BoltzTraP2, band interpolation and Boltzmann transport, 5 runs (19 atoms, 6 bands): from 2 s (35 irreducible k-points) to 11 s (1,353 irreducible k-points) on 4 vCPUs (Intel Xeon), summing to 25 s.", "Together these used 2.5 vCPU-hours."]}}